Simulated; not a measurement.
{"formula": "Y2Pd2Pt4B", "space_group": "I4/mmm", "property": "optical response and colour of a metal", "method": {"name": "r²SCAN", "program": "dft", "known_error": "In our tests on 21 metals, its reflectance near 633 nm missed the measured one by 4 percentage points in the median, but by 19 to 28 in copper, TiN and AuAl₂, and in an earlier test by 38 in VN."}, "notes": ["The spectrum is that of independent particles, without local fields or spin–orbit coupling. The free electrons' damping isn't calculated, but taken as 0.1 eV. The transitions between bands are smeared by 0.1 eV, and their lifetimes, which would smooth peaks and dips, are left out.", "A reflectance is a flat surface's at normal incidence, and the colour is that of its mirror reflection in daylight. They and ε are means over polarisations. The film is free-standing and has that mean ε, and the sunlight is AM1.5G. The sphere is far smaller than the wavelength, and a value for a range is a mean over photon energy. The dip is the lowest clear local minimum from 390 to 750 nm, and its place is only rough.", "The lowest plasmon is taken as the first energy at which ε₁ rises through zero with an ε₂ under 2, or under 5 if that zero is sharp. The strongest peak of energy loss can lie far higher. Over 8 eV ε₁ often grazes zero, so the plasmon can be many eV wide, and another zero could have counted. Its energy hasn't been tested against measurement."], "values": {"unscreened_plasma_energy_of_free_electrons_eV": 3.37, "least_unscreened_plasma_energy_over_polarisations_eV": 3.17, "polarisation_of_plasmon_and_onset": "along c", "lowest_plasmon_eV": 12.27, "interband_onset_eV": null, "reflectance_percent": {"450 nm": 58, "550 nm": 53, "633 nm": 52, "650 nm": 51}, "permittivity_at_633_nm": {"ε1": 8.4, "ε2": 24}, "dip_in_reflectance": {"wavelength_nm": 700, "reflectance_percent": 50}, "interband_ε2": {"0.5 eV": 55, "0.75 eV": 35, "1 eV": 27, "1.25 eV": 24, "1.5 eV": 22, "2 eV": 24, "3 eV": 15, "5 eV": 9.8}, "colour_CIELAB": {"L*": 78, "a*": 0, "b*": -4, "C*": 4}, "sunlight_absorbed_by_an_opaque_piece_percent": 45, "daylight_through_a_10_nm_film_percent": 18, "width_of_hyperbolic_range_eV": 0.0, "absorption_of_a_small_sphere_in_water_um2_per_um3": {"400 to 700 nm": 12, "700 to 1350 nm": 5.2}, "mean_interband_ε2_from_800_to_2500_nm": 31}, "structure": {"cell": {"a": 5.849, "c": 8.558}, "sites": [["Y", "4d", 0, 0.5, 0.25], ["Pd", "4e", 0, 0, 0.2599], ["Pt", "8h", 0.2553, 0.2553, 0], ["B", "2a", 0, 0, 0]], "relaxed_in": "r²SCAN", "starting_structure": "a calculated one from the Alexandria database"}, "ground_state": {"method": "r²SCAN", "program": "dft", "energy_above_hull_meV_per_atom": 0, "magnetic_order": "none"}, "notes_on_the_results": {"notes": ["The free electrons' plasma energy is 3.37 eV (3.2 across c and 3.7 along c). The plasmon is given for light polarised along c, where the crystal conducts best. That polarisation's ε₁ first rises through zero at 1.40 eV, but with an ε₂ of 18 that is too damped to count as a plasmon. The lowest zero that is sharp, or has little loss, is the plasmon at 12.27 eV.", "Up to 8 eV, the mean ε₂ of the transitions between bands has a local peak of 10 at 4.6 eV. For light polarised along c, the ε₂ of the transitions between bands is already over 1 at 0.3 eV, the lowest energy that is looked at, so no onset is given. A clear window, in which it stays under 1 just above the plasmon, is looked for only where the plasmon lies under 5 eV.", "At 633 nm, by axis, ε is 10 + 29i across c and 5.3 + 16i along c. Depending on the polarisation, it reflects 55% across c and 45% along c, a contrast of 10 points.", "The absorption of a small sphere of it in water has no strong, clear peak between 0.5 and 5 eV, but rises to 47 μm² per μm³ by 5 eV. The sphere's plasmon needs ε₁ near −3.5 and a small ε₂.", "From 5.82 eV to 6.37 eV, ε₁ is negative for one polarisation and positive for another, and that is the widest of several such stretches. But to count as hyperbolic it has to be larger in size than ε₂ in both, and no such range is 0.05 eV wide. Within that stretch it comes nearest at 5.96 eV, where ε is −0.87 + 6.8i across c and 0.25 + 7.1i along c."]}, "run_times": {"this_property": ["r²SCAN single point with independent-particle optics (9 atoms, 432 k-points, 85 empty bands, k·p interpolation between the k-points): 20 min on 4 vCPUs (AMD EPYC)."]}}